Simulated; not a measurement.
{"formula": "Y3RhSn2", "space_group": "Pnma", "property": "orbital make-up of the electronic states", "method": {"name": "r²SCAN, with Löwdin's projections of the states", "program": "our DFT code", "known_error": "In our tests on 61 crystals, our DFT code and VASP agreed within 0.05 eV on a centre and 1 point on a share nine times in ten, but another choice of orbitals often changes a share by 10 to 60% of itself, and typically moves a centre by 0.1 eV, or by 0.3 for an early metal's d and 0.7 for a metal's p."}, "notes": ["Our DFT code projects the states on free atoms' orbitals, made orthogonal by Löwdin's method, and our own script averages over energy, so counts and shares are approximate.", "A shell's centre is the mean energy of the middle 80% of its filled states, over all its element's atoms, and its marks are the means around their 10% and 90% points. Its count includes its share of the bonds, so a formally empty shell has one too.", "Energies are from the Fermi level, and states are counted down to −12 eV, or −17 for Y 4d, Sn 5s and Sn 5p. A shell may have gaps between its marks, so its centre is a mean and needn't be a level. Weight in a distant band can pull a mark far out, and the centre too.", "Densities of states are of both spins, and are converged to about 5%, except beside narrow peaks and in dips. Those at the Fermi level are averaged over about 0.1 eV, so beside a steep edge they take in its tail.", "The rest of the states lies in shells that aren't named, such as most elements' outer s, or in no orbital, as between the atoms. Most metals' empty p shells aren't projected on, so their neighbours' counts and shares take in part of that weight.", "The d shell of Y is wide enough to take in part of the neighbours' states, so its weight in the filled states and at the Fermi level can be too high.", "These states are calculated without spin–orbit coupling, which would split Sn 5p."], "caution": "The crystal's structure or ground state is in some doubt; see the notes after the results.", "values": {"filled_shells": {"Y 4d": {"electrons_per_atom": 1.9, "centre_eV": -1.93, "lower_mark_eV": -5.6, "upper_mark_eV": -0.4}, "Rh 4d": {"electrons_per_atom": 8.4, "centre_eV": -2.46, "lower_mark_eV": -3.4, "upper_mark_eV": -1.1}, "Sn 5s": {"electrons_per_atom": 1.3, "centre_eV": -7.57, "lower_mark_eV": -8.2, "upper_mark_eV": -5.2}, "Sn 5p": {"electrons_per_atom": 3.2, "centre_eV": -2.11, "lower_mark_eV": -3.8, "upper_mark_eV": -0.6}}, "states_at_the_fermi_level_per_eV_per_atom": 0.4, "mean_states_per_eV_per_atom_in_ranges_from_the_fermi_level": {"−1.5 to 0 eV": 0.77, "−0.3 to 0 eV": 0.4, "0 to 0.3 eV": 0.48, "0 to 1.5 eV": 0.64}, "shares_at_the_fermi_level_percent": {"Y 4d": 58, "Sn 5p": 19, "Rh 4d": 12, "Sn 5s": 1, "the rest": 11}, "states_at_the_fermi_level_per_eV_per_atom_of_its_element": {"Y 4d": 0.46, "Rh 4d": 0.28, "Sn 5s": 0.01, "Sn 5p": 0.23}}, "structure": {"cell": {"a": 12.286, "b": 4.366, "c": 11.688}, "sites": [["Y", "4c", 0.0532, 0.25, 0.131], ["Y", "4c", 0.2387, 0.25, 0.7924], ["Y", "4c", 0.3794, 0.25, 0.0471], ["Rh", "4c", 0.1276, 0.25, 0.3696], ["Sn", "4c", 0.0005, 0.25, 0.6905], ["Sn", "4c", 0.3123, 0.25, 0.4994]], "relaxed_in": "r²SCAN", "starting_structure": "a calculated one from the Alexandria database"}, "ground_state": {"method": "r²SCAN", "program": "our DFT code", "energy_above_hull_meV_per_atom": 0, "magnetic_order": "ferromagnetic", "kind_of_order_is_decided_in_this_method": false}, "notes_on_the_results": {"notes": ["Within 1.5 eV of the Fermi level the density of states, per eV and atom and averaged over about 0.1 eV, is highest (1.00) at −1.05 eV. Within 1.5 eV of the Fermi level it is lowest (0.38) at −0.10 eV.", "The remaining notes are on the crystal's structure and ground state.", "The magnetic order is undecided, since the lowest states are too close to rank with confidence. DFT often gives a metal weak moments that the real one lacks, so this one's may not be real."]}, "run_times": {"this_property": ["Our DFT code, r²SCAN single point with density of states (24 atoms, 72 k-points, 540-point k-mesh for the density of states, spin-polarised): 8.2 min on 16 vCPUs (Intel Xeon)."]}}